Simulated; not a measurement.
{"title": "Cr dissolved in AuAl₂", "series": ["Cr in intermetallic compounds, on a host atom's site", "Guests in AuAl₂, on the Al site", "Guests in AuAl₂, on the Au site"], "method": "Plane-wave PAW DFT in our DFT code, in a neutral periodic cell of the ideal crystal, of fixed size, at 0 K, with no zero-point energy or spin–orbit coupling. The learned potential PET-MAD-S 1.6 proposed starting structures, and gives none of the values. r²SCAN relaxed them with quicker settings: a 2×2×2 k-mesh, a smearing of 0.2 eV, coarser grids, larger cores for a host's late metals, and plane waves that fade out around 390 eV. r²SCAN's energies are single points at those structures, on a 6×6×6 mesh (interpolated from a coarser one) with that cutoff at 510 eV and a search for lower electronic and magnetic states, and are extrapolated from a smearing of 0.1 eV to none. PBEsol, RPBE and optB86b-vdW gave single points on the coarse mesh, with spin only where r²SCAN has moments and with those structures stretched to each one's own lattice, and take r²SCAN's correction for the mesh.", "definitions": "A solution energy is that of putting one guest atom in the crystal, and is positive where that costs energy. The guest comes from body-centred cubic Cr, begun antiferromagnetic, whose atoms' moments, in μB, are 2.5 in r²SCAN, 0.0 in PBEsol, 1.4 in RPBE and 0.8 in optB86b-vdW. A removed host atom goes to a reservoir at either of two limits. Each is where the host meets that pure element (face-centred cubic Au; face-centred cubic Al) or, if that comes first, where the other element's vacancies cost nothing. Each method has its own limits, which are named as in r²SCAN. These are outer bounds, which ignore antisites, the host's other compounds and any that the guest would form. A relaxation volume is by how much the defect would swell a free crystal, from the cell's pressure. The strain energy is roughly what that swelling would take off the solution energy, and hasn't been taken off. A route's highest saddle includes the making of any vacancy, and so is its activation energy in equilibrium, along its easiest direction. Routes and sites that aren't listed aren't compared, and may be lower.", "known_errors": "These solution energies haven't been checked against measurements. In compounds, activation energies were on average 51% off the measured ones, and 9 of 10 were too high. That misses our mark for the values. In tests, a final mesh 1.6 times as dense moved 9 solution energies by 0.03 eV on average (0.9% of their size, and 0.06 eV at most). Cells of twice the size moved 15 solution energies by 0.05 eV on average (1.4% of their size, and 0.19 eV at most). VASP in our DFT code's place moved 9 solution energies by 0.01 eV on average (0.3% of their size, and 0.03 eV at most).", "doubts": ["Some of these results are doubtful; see the notes after them."], "host": {"name": "AuAl₂", "structure": "fluorite", "space_group": "Fm-3m (225)", "r²SCAN lattice constants, Å": [6.012, 6.012, 6.012], "r²SCAN bulk modulus, GPa": 118, "supercell": "96 sites, at least 12.02 Å from their images", "formation energy, eV per atom": {"r²SCAN": -0.48, "PBEsol": -0.45, "RPBE": -0.42, "optB86b-vdW": -0.44}, "r²SCAN mean Bader charges, e": {"Au": -3.81, "Al": 1.9}, "r²SCAN chemical potentials, in eV from the pure elements'": {"Au-rich": {"Au": 0.0, "Al": -0.73}, "Al-rich": {"Au": -1.45, "Al": 0.0}}}, "sites": {"on the Au site": {"solution energy, eV": {"against pure Au": {"r²SCAN": 2.83, "PBEsol": 3.29, "RPBE": 2.71, "optB86b-vdW": 3.01}, "Au-rich": {"r²SCAN": 2.83, "PBEsol": 3.29, "RPBE": 2.71, "optB86b-vdW": 3.01}, "Al-rich": {"r²SCAN": 1.37, "PBEsol": 1.94, "RPBE": 1.45, "optB86b-vdW": 1.69}}, "agreement": "r²SCAN, PBEsol, RPBE and optB86b-vdW put its value against pure Au from 2.71 to 3.29 eV, a spread of 20% of r²SCAN's value.", "in r²SCAN": {"guest's nearest atoms' distances, Å": {"Al": [2.62, 2.62, 2.62, 2.62, 2.62, 2.62, 2.62, 2.62]}, "guest's Bader charge, e": -1.03, "guest's Bader volume, Å³": 22.3, "guest's moment, μB": 3.54, "relaxation volume, Å³": 3.1, "those distances in the perfect crystal, Å": {"Al": [2.6, 2.6, 2.6, 2.6, 2.6, 2.6, 2.6, 2.6]}, "guest's distance from the site, Å": 0.0, "largest move of a host atom, Å": 0.01, "strain energy of the fixed cell, eV": 0.0, "atoms around the guest (x y z from it, Å)": "Al 1.51 -1.51 -1.51; Al -1.51 -1.51 -1.51; Al 1.51 1.51 -1.51; Al 1.51 1.51 1.51; Al 1.51 -1.51 1.51; Al -1.51 -1.51 1.51; Al -1.51 1.51 -1.51; Al -1.51 1.51 1.51"}}, "on the Al site": {"solution energy, eV": {"against pure Al": {"r²SCAN": 1.31, "PBEsol": 1.89, "RPBE": 1.38, "optB86b-vdW": 1.72}, "Au-rich": {"r²SCAN": 0.58, "PBEsol": 1.21, "RPBE": 0.75, "optB86b-vdW": 1.06}, "Al-rich": {"r²SCAN": 1.31, "PBEsol": 1.89, "RPBE": 1.38, "optB86b-vdW": 1.72}}, "agreement": "r²SCAN, PBEsol, RPBE and optB86b-vdW put its value against pure Al from 1.31 to 1.89 eV, a spread of 44% of r²SCAN's value.", "in r²SCAN": {"guest's nearest atoms' distances, Å": {"Au": [2.66, 2.66, 2.66, 2.66], "Al": [2.99, 2.99, 2.99, 2.99, 2.99, 2.99]}, "guest's Bader charge, e": 0.84, "guest's Bader volume, Å³": 13.7, "guest's moment, μB": 3.7, "relaxation volume, Å³": 2.8, "those distances in the perfect crystal, Å": {"Au": [2.6, 2.6, 2.6, 2.6], "Al": [3.01, 3.01, 3.01, 3.01, 3.01, 3.01]}, "guest's distance from the site, Å": 0.0, "largest move of a host atom, Å": 0.06, "strain energy of the fixed cell, eV": 0.0, "atoms around the guest (x y z from it, Å)": "Au 1.54 -1.54 -1.54; Au -1.54 1.54 -1.53; Au 1.54 1.54 1.54; Au -1.54 -1.54 1.54; Al 0.00 0.00 -2.99; Al 0.00 -2.99 0.00; Al 2.99 0.00 0.00; Al -2.99 0.00 0.00; Al 0.00 2.99 0.00; Al 0.00 0.00 2.99"}}}, "compared": {"Au-rich": {"lowest of these sites": {"r²SCAN": "Al site", "PBEsol": "Al site", "RPBE": "Al site", "optB86b-vdW": "Al site"}, "each route's highest saddle over the guest on its lowest site, eV": {"by Al vacancies": {"r²SCAN": 2.25, "PBEsol": 2.19, "RPBE": 1.7, "optB86b-vdW": 2.07}}}, "Al-rich": {"lowest of these sites": {"r²SCAN": "Al site", "PBEsol": "Al site", "RPBE": "Al site", "optB86b-vdW": "Au site"}, "each route's highest saddle over the guest on its lowest site, eV": {"by Al vacancies": {"r²SCAN": 2.97, "PBEsol": 2.87, "RPBE": 2.33, "optB86b-vdW": 2.77}}}}, "notes_on_the_results": {"doubts": ["The route by Al vacancies has doubts, which its own record lists."]}, "run_times": ["r²SCAN relaxation of the perfect supercell, in our DFT code (96 atoms): 43 s on 16 vCPUs (AMD EPYC).", "r²SCAN single points at the full cutoff, on the fine mesh with a search for lower electronic states, and on the coarse mesh, in our DFT code, 3 runs (96 atoms): 24 to 35 s each on one H100.", "single points in PBEsol, RPBE, optB86b-vdW, in our DFT code, 3 runs (96 atoms): 10 to 25 s each on one H100.", "relaxations of a reference crystal or molecule in each functional, in our DFT code, 8 runs (1 to 3 atoms): 6 to 24 s each on 8 vCPUs (AMD EPYC, AMD EPYC 9755, Intel Xeon).", "a search for single sites' forms with the learned potential PET-MAD-S 1.6, which only proposes structures, 2 runs (96 atoms): 61 s each on 4 vCPUs (AMD EPYC).", "r²SCAN relaxations of one site, in our DFT code, 2 runs (96 atoms): 172 to 206 s each on 8 vCPUs (AMD EPYC 9755)."]}